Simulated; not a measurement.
{"formula": "Ce2CrRhP2O2", "space_group": "P-4m2", "property": "magnetocrystalline anisotropy and orbital moments", "method": {"name": "r²SCAN with spin–orbit coupling, by second variation with a local stand-in for r²SCAN's exchange–correlation kernel in the spins' response", "program": "dft", "known_error": "Our tests hardly cover such a crystal, and so don't give its error."}, "notes": ["These values belong to the calculated collinear order, which may well not be the real one, and another order would have others.", "None of the figures below is given as a value, since its Ce has a 4f moment, which semilocal functionals spread into a band, so that in our tests on CeRh₃B₂ and CePd₂Al₃, of three such metals, PBE's easy direction was wrong.", "The finest k-mesh has 3,920 points, with 81 empty bands and a smearing of 0.1 eV.", "An element's sites are numbered as they come in the structure.", "The remaining notes are on the crystal's structure and ground state.", "r²SCAN leaves the 4f electron of trivalent Ce at the Fermi level, which can make an insulator a metal. A partly filled 4f shell has several states in r²SCAN, and a calculation can end in one that is up to 0.1 eV per atom above the lowest.", "r²SCAN can give a metal moments that are too large, or that the real one lacks, and can choose the wrong order."], "caution": "The crystal's structure or ground state is in some doubt; see the notes after the results.", "values": {"anisotropy_constant_MJ_per_m3": null}, "structure": {"cell": {"a": 3.948, "c": 8.366}, "sites": [["Ce", "2g", 0, 0.5, 0.3517], ["Cr", "1a", 0, 0, 0], ["Rh", "1b", 0.5, 0.5, 0], ["P", "2g", 0, 0.5, 0.8457], ["O", "1c", 0.5, 0.5, 0.5], ["O", "1d", 0, 0, 0.5]], "relaxed_in": "r²SCAN", "starting_structure": "a calculated one from the Open Quantum Materials Database"}, "ground_state": {"method": "r²SCAN", "program": "dft", "energy_above_hull_meV_per_atom": 0, "magnetic_order": "ferrimagnetic", "kind_of_order_is_decided_in_this_method": false}, "notes_on_the_results": {"notes": ["Spin–orbit coupling is added to the collinear state by second variation. In r²SCAN the spin moments within atomic spheres are Ce 0.62, Cr 2.41, Rh −0.22, P −0.12, O2 −0.04 μB. The net spin moment gives μ₀M = 0.32 T. The magnetic atoms are taken to be those of Ce and Cr.", "The easiest direction comes out as c. Spins along b cost 0.98 meV per magnetic atom more, and along a, the hardest, 1.14. The barrier between the first two is K = 3.63 MJ/m³, to within about 0.40 from the k-points and their smearing. The order has less symmetry than the crystal, and these directions are for one of its domains.", "Orbital moments within atomic spheres, in second variation, with the spins along c and then along b, and positive where parallel to the atom's spin: Ce −0.170 and −0.256; Cr −0.010 and 0.003; Rh 0.025 and 0.002 μB.", "In the calculated order, Ce spins are opposed in all of the Ce–Ce pairs at 3.74 Å and in none at 3.95 Å. The real crystal's pattern can be another.", "The remaining notes are on the crystal's structure and ground state.", "The magnetic order is undecided, since the lowest states are too close to rank with confidence.", "In its magnetic order, a distortion shifts atoms by up to 0.02 Å, which is averaged out in the structure that is given."]}, "run_times": {"this_property": ["r²SCAN single point with force-theorem magnetic anisotropy, 2 runs (8 atoms, 490 k-points, spin-polarised): 2.5 min and 13 min (3,920-point k-mesh for the non-self-consistent bands) on 16 vCPUs (Intel Xeon).", "pymatgen, Ewald sums of magnetic dipoles: 1 s on 4 vCPUs (Intel Xeon).", "Together these used 4.2 vCPU-hours."]}}